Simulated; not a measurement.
{"formula": "KAgYBr5", "space_group": "C2/c", "property": "refractive index and optical absorption", "method": {"name": "r²SCAN+rVV10 by independent particles, moved to HSE06's gap, without excitons, local fields, phonons or spin–orbit coupling", "program": "dft", "known_error": "In our tests on 54 crystals with direct gaps over 1.2 eV, it missed the refractive index measured below the gap by 3% on average, while Abbe numbers were about a quarter too high, and absorption near the edge was often only half the measured."}, "notes": ["The onsets rest on HSE06's gap, which is too narrow in such halides, and leave out excitons, which lower a real edge and so take back part of that error. In our tests on five, that gap lay from 1.5 eV under the measured edge of absorption to 0.3 above it.", "The remaining notes are on the crystal's structure and ground state.", "r²SCAN+rVV10 puts Cu's and Ag's filled d levels too high, so such a compound's gap is typically 1 to 2 eV too narrow, and can close."], "values": {"refractive_index_at_long_wavelengths": 1.83, "electronic_permittivity": 3.35, "refractive_index_at_589_nm": 1.88, "refractive_index_at_589_nm_by_polarisation": {"at 35° from a": 1.85, "at 53° from c": 1.89, "along b": 1.89}, "birefringence_at_long_wavelengths": 0.029, "birefringence_at_589_nm": 0.035, "abbe_number": 26, "onset_of_direct_absorption_at_1_per_μm_eV": 4.54, "onset_above_band_gap_eV": 0.18, "onset_of_direct_absorption_at_10_per_μm_eV": 4.81, "direct_absorption_at_589_nm_per_μm": 0, "efficiency_of_an_ideal_solar_cell_0.5_μm_thick_by_direct_absorption_percent": 0.0}, "structure": {"cell": {"a": 8.807, "b": 12.475, "c": 10.12, "beta": 107.86}, "sites": [["K", "4e", 0, 0.3718, 0.25], ["Ag", "4e", 0, 0.6707, 0.25], ["Y", "4a", 0, 0, 0], ["Br", "4e", 0, 0.0983, 0.25], ["Br", "8f", 0.1342, 0.1913, 0.6163], ["Br", "8f", 0.1892, 0.4296, 0.9728]], "relaxed_in": "r²SCAN+rVV10", "starting_structure": "a calculated one from the Alexandria database"}, "ground_state": {"method": "r²SCAN+rVV10", "program": "dft", "energy_above_hull_meV_per_atom": 53, "magnetic_order": "none"}, "notes_on_the_results": {"notes": ["Every transition is moved up by 0.85 eV, which makes the least direct gap 4.36 eV, as in HSE06. That is also its band gap.", "The transition across r²SCAN+rVV10's least direct gap, at Γ, is weak: its Kane energy 2|p|²/m is 0.41 eV, as a mean over polarisations. The first transition at that point whose mean Kane energy is 1 eV or more lies 0.19 eV higher.", "Some polarisation reaches 1 per μm at 4.41 eV, and at 4.68 eV all of them do, a spread of 0.27 eV. The first polarisation lies at 20° from a and the last nearly perpendicular to the ab plane, 65° apart.", "Up to 11 eV, the mean ε₂, smoothed by 0.1 eV, has peaks of 2.9 at 5.2 eV, 3.0 at 6.3 eV and 3.9 at 8.1 eV."]}, "run_times": {"this_property": ["HSE06 single point with band energies (16 atoms, 12 k-points, bands at 4 k-points): 38 s on 16 vCPUs (Intel Xeon).", "r²SCAN+rVV10 single point with independent-particle optics (16 atoms, 45 k-points, 175 bands, k·p interpolation between the k-points): 53 s on 16 vCPUs (Intel Xeon).", "r²SCAN+rVV10 single point with independent-particle optics (16 atoms, 45 k-points, 1 k-point for the optics, 53 empty bands): 22 s on 16 vCPUs (Intel Xeon).", "Together these used 30 vCPU-minutes."]}}